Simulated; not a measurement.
{"step": "AlH2(hfac)* → AlH(hfac)* + H*", "abbreviations": {"hfac": "hexafluoroacetylacetonate, C5HO2F6"}, "face": "Ru(0001)", "about": "Part of a network of reactions for the thermal atomic layer deposition of Ru on itself. The slab was cut from the crystal at rev-vdW-DF2's lattice (a = 2.711, c = 4.276 Å), and is 6.4 Å thick, with its lowest 50% of atoms held. In rev-vdW-DF2's tests of this slab with Cl, CO and an adatom, a finer k-mesh than the energies' moved an energy of adsorption by up to 0.01 eV (0.5%), a wider cell (where the site was the same) by 0.01 eV (0.6%), and more held layers by 0.07 eV (3.3%), where the percentages are of those energies' mean size.", "method": "Plane-wave PAW DFT in our DFT code. rev-vdW-DF2 made the structures and vibrations, from starts that learned potentials proposed, and r²SCAN+rVV10, optB88-vdW and RPBE are single points on those structures. optB88-vdW is close kin to rev-vdW-DF2, so their agreement shows little, and RPBE has no dispersion, so it binds large fragments too weakly. A star marks what is adsorbed. Each fragment is alone in its cell on a clean face, where a film that grows is crowded and rough. Energies are electronic, with no zero-point energy unless they say so. The slab is Ru100, with its lowest 50 atoms held, in a cell of 1.59 nm² by 27.5 Å, with a dipole correction. Its k-mesh is 2×2 shifted for structures and 3×3 shifted for energies, which are extrapolated from a Gaussian smearing of 0.2 eV. Each energy had a search for lower electronic states. rev-vdW-DF2's also tested for a magnet, and the other methods have spin only where it found one. Wavenumbers are with the slab held still, so by the reduced mass the stretch of a bond to one of its atoms is too low, by up to about half where that atom is much the lighter. Reactants and products are each at their lowest found, and apart, from runs that aren't among those timed here. Free molecules and solids were relaxed in rev-vdW-DF2 too, in cells and meshes of their own, and each method has one cutoff for them and the slab. Atoms count as bonded within 1.22 times the sum of their covalent radii plus 0.1 Å, and hollows of different stacking aren't told apart.", "search": "The learned potential PET-MAD began 18 scans and 40 guesses with the bonds half made, and refined the lowest, which it also tried at 24 other places. Another learned potential climbed from 32 copies of the lowest tops. DFT tried 3 of the lowest paths, and a lower one may exist. Moves between sites and conformers are taken to be faster than the step. One calculator jumped between all these structures, which is the likely cause of any warning on its trajectory's energy.", "known_errors": ["Against 15 barriers of small molecules on Ru, Rh, Ir and NiAl, derived from measurements (three are those of functionals that match molecular beams, one of them RPBE), the mean absolute error was 0.41 eV (46% of the mean size) in rev-vdW-DF2, 0.50 (55%) in r²SCAN+rVV10, 0.35 (39%) in optB88-vdW and 0.16 (18%) in RPBE. On average rev-vdW-DF2 put the 7 from the gas 0.56 eV (77%) too low, the 5 splittings on the surface 0.29 eV (31%) too low and the 3 recombinations 0.28 eV (22%) too high. In rev-vdW-DF2, 29 differences between them of over 0.2 eV (0.87 on average) were 58% off, and 86% had the right sign. So rev-vdW-DF2 missed our pass mark (0.2 eV and 25%, with differences under 50% off and 85% right in sign). RPBE met it. Trends between faces are barely tested. No measured case had a halogen, a precursor or a large ligand, or was on Mo or a silicide.", "In all 26 whole reactions that were checked against tabulated enthalpies (of metal halides, carbonyls and RuO₄), all four methods put the way from the gaseous precursor to the film too far uphill, by a mean 1.6 to 1.9 eV a molecule (47% to 57% of the mean size). Their spread doesn't show this error, and how it's shared among the steps is unknown.", "A random 162 steps were searched again on PET-MAD alone, about three times as hard and from another seed. In rev-vdW-DF2 its top was over 0.1 eV lower (about 14% of a typical barrier) in 24, and that much higher in 11. Only 10 of the lower ones were converged saddles that lead to the products, and those were at most 0.5 eV lower.", "As a test of the program alone, VASP made r²SCAN+rVV10 single points on the same structures for 1099 steps of smaller fragments without spin. Its barriers differed from our DFT code's by a mean 0.004 eV (0.6% of their mean size), and by at most 0.03."], "outcome": "The top is a saddle that was converged on DFT's forces, with a negative curvature along its mode. DFT relaxations from its two sides gave the structures before and after it. Those could stop at 0.05 eV/Å, so either may be a shelf and no true minimum.", "top_above_the_reactants_eV": {"rev-vdW-DF2": 0.0, "r²SCAN+rVV10": 0.01, "optB88-vdW": 0.0, "RPBE": 0.0, "range": "0.01 eV, of values near zero (0.01 eV without RPBE)"}, "top_above_the_free_molecule_eV": {"rev-vdW-DF2": -3.79, "r²SCAN+rVV10": -4.54, "optB88-vdW": -3.7, "RPBE": -1.32, "range": "3.22 eV, 96% of their mean size (0.84 eV without RPBE)", "signs": "agree"}, "reaction_energy_eV": {"rev-vdW-DF2": -0.24, "r²SCAN+rVV10": -0.33, "optB88-vdW": -0.15, "RPBE": -0.21, "range": "0.18 eV, 77% of their mean size (0.18 eV without RPBE)", "signs": "agree"}, "rates": {"about": "By transition-state theory, at kT/h over the highest in free energy of the top and the two sides, with no tunnelling, diffusion or count of equivalent paths. Where two fragments meet, a constant is per site, and is to be multiplied by both coverages. The adsorbate's atoms vibrate harmonically on a rigid slab, with imaginary modes and those under 50 cm⁻¹ raised to that, which understates the entropy of what is loosely bound.", "°C": [200, 300, 400], "forward": {"rev-vdW-DF2_zero_point_change_to_the_top_eV": -0.02, "rev-vdW-DF2_prefactor_over_the_top_at_300_°C_per_s": "4.2e+12", "log10_rate_constant_per_s": {"rev-vdW-DF2": [12.8, 12.8, 12.8], "r²SCAN+rVV10": [12.7, 12.7, 12.7], "optB88-vdW": [12.8, 12.8, 12.8], "RPBE": [12.8, 12.8, 12.8], "range": [0.1, 0.1, 0.1], "range_without_RPBE": [0.1, 0.1, 0.1]}}, "backward": {"rev-vdW-DF2_zero_point_change_to_the_top_eV": -0.01, "rev-vdW-DF2_prefactor_over_the_top_at_300_°C_per_s": "1.0e+13", "log10_rate_constant_per_s": {"rev-vdW-DF2": [10.4, 10.9, 11.3], "r²SCAN+rVV10": [9.4, 10.1, 10.5], "optB88-vdW": [11.4, 11.7, 12.0], "RPBE": [10.8, 11.3, 11.6], "range": [2.0, 1.6, 1.5], "range_without_RPBE": [2.0, 1.6, 1.5]}}, "from_the_gas": {"about": "Of an ideal gas that is trapped at every collision, and then either leaves or takes this step, on 15 sites a nm².", "collisions_per_site_and_s_at_10_Pa": [5300.0, 4800.0, 4400.0], "log10_chance_per_collision": {"rev-vdW-DF2": [0.0, 0.0, 0.0], "r²SCAN+rVV10": [0.0, 0.0, 0.0], "optB88-vdW": [0.0, 0.0, 0.0], "RPBE": [0.0, 0.0, 0.0], "range": [0.0, 0.0, 0.0], "range_without_RPBE": [0.0, 0.0, 0.0]}}}, "in_rev-vdW-DF2": {"apart": {"AlH2(hfac)*": "Al to 3 Ru; H to 1 Ru; O to 1 Ru (×2); C to 1 Ru (×3)", "AlH(hfac)*": "Al to 3 Ru; H to 1 Ru; C to 1 Ru (×3); O to 1 Ru", "H*": "H to 3 Ru"}, "along_the_path": {"before": {"eV_against_the_top_on_the_structures_mesh": 0.0, "parting_Al1–H3_Å": 1.99, "bonded": "Al to 3 Ru; H to 1 Ru; O to 1 Ru (×2); C to 1 Ru (×3)"}, "top": {"eV_against_the_top_on_the_structures_mesh": 0.0, "parting_Al1–H3_Å": 2.07, "bonded": "Al to 3 Ru; H to 1 Ru; O to 1 Ru (×2); C to 1 Ru (×3)"}, "after": {"eV_against_the_top_on_the_structures_mesh": -0.11, "parting_Al1–H3_Å": 2.99, "bonded": "Al to 3 Ru; H to 3 Ru; O to 1 Ru (×2); C to 1 Ru (×3)"}}, "at_the_top": {"bonds_to_the_slab_Å": {"Al1–Ru(s)": [2.63, 2.77, 3.04], "H3–Ru(s)": [1.67], "O4–Ru(s)": [2.1], "C5–Ru(s)": [2.2], "C6–Ru(s)": [2.23], "C8–Ru(s)": [2.18], "O9–Ru(s)": [2.21]}, "own_bonds_Å": {"Al1–H2": 1.58, "Al1–O4": 1.87, "O4–C5": 1.42, "C5–C6": 1.47, "C6–C8": 1.44, "Al1–O9": 1.86, "C8–O9": 1.4, "C8–C10": 1.52, "C10–F11": 1.35, "C10–F12": 1.38, "C10–F13": 1.35, "C5–C14": 1.52, "C14–F15": 1.35, "C14–F16": 1.35, "C14–F17": 1.36}, "bader_charge_e": -0.68, "bader_charges_e": {"Al1": 2.28, "O4": -1.21, "C5": 0.38, "C6": -0.11, "C8": 0.43, "O9": -1.22, "C10": 1.72, "F11": -0.64, "F12": -0.63, "F13": -0.61, "C14": 1.73, "F15": -0.64, "F16": -0.64, "F17": -0.61}, "work_function_eV": {"clean": 5.29, "with_it": 5.49}, "d_band_centre_of_the_bonded_atoms_when_clean_eV": -1.46, "largest_move_of_a_slab_atom_Å": 0.14, "wavenumbers_cm-1": "135i 53 60 62 63 76 84 102 146 187 194 221 233 274 278 306 343 346 379 403 413 432 483 494 504 517 531 574 590 595 613 643 680 738 771 784 878 939 960 1027 1057 1089 1103 1137 1176 1217 1224 1385 1734 1902 3061", "structure_Å": "Al1 0.00 0.00 2.30; H2 0.08 0.61 3.76; H3 -1.16 1.54 1.56; O4 1.47 -1.10 1.98; C5 1.70 -2.50 2.06; C6 0.45 -3.28 2.17; H7 0.55 -4.27 2.63; C8 -0.89 -2.74 2.15; O9 -1.23 -1.39 2.14; C10 -1.91 -3.48 3.00; F11 -1.71 -4.82 3.02; F12 -3.19 -3.27 2.54; F13 -1.89 -3.05 4.27; C14 2.69 -2.76 3.20; F15 2.97 -4.08 3.32; F16 3.85 -2.10 3.02; F17 2.17 -2.35 4.39; Ru(s) -1.74 -1.00 0.02; Ru(s) 1.07 -0.94 -0.07; Ru(s) -0.38 1.38 0.10; Ru(s) 2.32 -3.26 0.09; Ru(s) -0.42 -3.38 0.12"}}, "notes": ["Whatever has over nine atoms other than H is in a wider cell than the rest. Each energy is taken against its own cell's clean slab.", "No barrier was sought between the gas and its adsorbed state."], "run_times": ["a search for a fragment's poses with the learned potential PET-MAD (117 atoms): 878 s on 16 vCPUs (Intel Xeon).", "a search for a step's saddles with the learned potential PET-MAD (117 atoms): 960 s on 16 vCPUs (Intel Xeon).", "rev-vdW-DF2 search for a saddle and its ends in our DFT code, with the learned potential PET-MAD choosing the steps, 2 runs (117 atoms): 1,043 to 6,145 s each on 16 vCPUs (Intel Xeon).", "rev-vdW-DF2 relaxation of a slab in our DFT code (100 atoms): 82 s on 16 vCPUs (AMD EPYC).", "rev-vdW-DF2 single point on a slab in our DFT code, with a search for lower electronic states, 2 runs (100 atoms): 43 to 1,062 s each on 16 vCPUs (AMD EPYC).", "r²SCAN+rVV10 single point on a slab in our DFT code, with a search for lower electronic states, 2 runs (100 to 117 atoms): 330 to 537 s each on 16 vCPUs (AMD EPYC).", "optB88-vdW single point on a slab in our DFT code, with a search for lower electronic states, 2 runs (100 to 117 atoms): 94 to 246 s each on 16 vCPUs (AMD EPYC, Intel Xeon).", "RPBE single point on a slab in our DFT code, with a search for lower electronic states, 2 runs (100 to 117 atoms): 73 to 210 s each on 16 vCPUs (AMD EPYC, Intel Xeon).", "searches for saddles and their ends with a learned potential, and not DFT (117 atoms): 14 s on one shared H100.", "a run of our DFT code that needed more memory (117 atoms): 386 s on 16 vCPUs (AMD EPYC).", "rev-vdW-DF2 single point on a slab in our DFT code, with a search for lower electronic states (117 atoms): 733 s on 32 vCPUs (Intel Xeon).", "rev-vdW-DF2 force constants of an adsorbate by finite differences in our DFT code, 3 runs (117 atoms): 1,245 to 4,164 s each on 16 vCPUs (AMD EPYC, Intel Xeon)."]}